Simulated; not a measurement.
{"formula": "LaC", "space_group": "C2/m", "property": "relaxed structure and formation energy", "method": {"name": "r²SCAN+rVV10", "program": "dft", "known_error": "On layered crystals in our tests, it missed measured formation enthalpies by 0.08 eV per atom and volumes by 1.9% on average. Its competing phases and elements may have used any of our builds. Put on one zero, their energies agreed within 0.13 meV per atom in nine of ten, but about one magnetic run in fifty ended in another state."}, "notes": ["A learned potential took the relaxation's first steps, and DFT finished it. No distortion of lower symmetry was looked for, except any that an order of spins or orbitals brings, so the crystal may be unstable against one.", "The hull is built from a list of measured and predicted phases of these elements, in the same method. Most of those were relaxed by a learned potential and then loosely by DFT, which in a few left the potential's cell as it was.", "The states at the Fermi level are averaged over about 0.1 eV."], "values": {"formation_energy_eV_per_atom": -0.28, "energy_above_hull_meV_per_atom": 7, "cohesive_energy_eV_per_atom": 6.25, "band_gap_eV": 0.0, "states_at_fermi_level_per_eV_per_atom": 0.52, "unenhanced_sommerfeld_coefficient_mJ_per_K2_per_mol_of_atoms": 1.22, "density_g_per_cm3": 5.06, "volume_Å3_per_atom": 24.78, "magnetic_order": "none", "dimensions_of_bonding": 2, "is_polar": false, "nearest_neighbours_Å": {"C–C": 1.35, "La–C": 2.46}, "neighbours": {"La": "5 C (1 at 2.46, 2 at 2.64 and 2 at 2.81 Å) and 5 La (1 at 3.70, 2 at 3.77 and 2 at 3.84 Å)", "C": "1 C at 1.35 Å and 5 La (1 at 2.46, 2 at 2.64 and 2 at 2.81 Å)"}, "lowest_mixture_of_other_formulas": [{"formula": "La4C5", "space_group": "Pbam", "share_of_atoms": 0.75, "formation_energy_eV_per_atom": -0.309, "structure_is_by_analogy": true}, {"formula": "La2C", "space_group": "R-3m", "share_of_atoms": 0.25, "formation_energy_eV_per_atom": -0.22, "structure_is_by_analogy": true}], "energy_above_that_mixture_meV_per_atom": 7}, "structure": {"cell": {"a": 7.834, "b": 3.771, "c": 6.733, "beta": 94.7}, "sites": [["La", "4i", 0.1303, 0, 0.2828], ["C", "4i", 0.4207, 0, 0.4532]], "relaxed_in": "r²SCAN+rVV10", "before_relaxation": {"source": "a calculated one from the Alexandria database", "space_group": "C2/m", "cell": {"a": 7.84, "b": 3.794, "c": 6.776, "beta": 93.54}, "sites": [["La", "4i", 0.1333, 0, 0.2869], ["C", "4i", 0.4207, 0, 0.4535]]}}, "notes_on_the_results": {"notes": ["Through its 5 C, La shares a face with 1 La, edges with 6 La, and corners with 4 La (La–C–La 111°).", "The strongest bonds, judged by their lengths, form layers, and the shortest contact between those is La–La at 4.17 Å.", "The formation energy is relative to double hcp La and graphite.", "Another structure of this formula, one from Alexandria in space group P-1, lies 2 meV per atom above the crystal, which counts as a tie, and has nearly the same volume.", "No lower state came from starting with parallel spins."]}, "run_times": {"relaxation_and_ground_state": ["The learned potential PET-MAD, first guess at the structure, which DFT may not use (4 atoms): 35 s on 4 vCPUs (AMD EPYC).", "r²SCAN+rVV10 single point, 4 runs (4 atoms): from 10 s (360 k-points, light settings) to 16 s (360 k-points, spin-polarised, light settings) on 4 vCPUs (AMD EPYC), summing to 55 s.", "r²SCAN+rVV10 relaxation, 3 runs (4 atoms): from 7 s (400 k-points, 2 steps) to 24 s (2,160 k-points, 6 steps) on 16 vCPUs (AMD EPYC), summing to 40 s.", "r²SCAN+rVV10 single point with band energies (4 atoms, 450 k-points, bands at 600 k-points): 10 s on 16 vCPUs (AMD EPYC).", "Together these used 19 vCPU-minutes."]}}